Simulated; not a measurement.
{"formula": "Ca3Bi2Te6", "space_group": "R-3m", "property": "band gap under pressure", "method": {"name": "r²SCAN+rVV10, from cells of slightly less and more volume with the shape and atoms relaxed, at 0 K", "program": "dft", "known_error": "In our tests of r²SCAN on nine mostly stiff crystals without moments, the gap's dE/d ln V was on average 1.0 eV from the measured one and its dE/dP 7 meV per GPa, though a soft crystal's error per GPa can be many times that."}, "notes": ["Its molecules, chains or layers are only weakly bound to one another, so the modulus, and any slope per GPa, is rough.", "The remaining notes are on the crystal's structure and ground state.", "The ground state's two gaps alone don't show whether spin–orbit coupling has inverted the bands.", "Without spin–orbit coupling, the gap in r²SCAN+rVV10 of a compound of Pb, Bi or Po can be far wider than the real one, as it is in PbTe and Bi₂Te₃.", "With spin–orbit coupling a gap in r²SCAN+rVV10 is usually too narrow, unless the bands are inverted, so it needn't be nearer the real one than the gap without."], "caution": "Some of these results are doubtful; see the notes after them.", "values": {"gap_slope_with_pressure_meV_per_GPa": null, "gap_slope_with_log_volume_eV": null, "least_direct_gap_slope_with_log_volume_eV": null, "hydrostatic_bulk_modulus_GPa": 32.9}, "structure": {"cell": {"a": 4.446, "c": 64.549}, "sites": [["Ca", "3a", 0, 0, 0], ["Ca", "6c", 0, 0, 0.2762], ["Bi", "6c", 0, 0, 0.4509], ["Te", "6c", 0, 0, 0.0858], ["Te", "6c", 0, 0, 0.1899], ["Te", "6c", 0, 0, 0.3619]], "relaxed_in": "r²SCAN+rVV10", "starting_structure": "a calculated one, made by putting other elements into a structure from the Materials Project or the Crystallography Open Database and relaxing it with the learned potential PET-OMat"}, "ground_state": {"method": "r²SCAN+rVV10", "program": "dft", "energy_above_hull_meV_per_atom": 15, "band_gap_eV": 1.15, "band_gap_with_spin_orbit_eV": 0.15, "magnetic_order": "none"}, "notes_on_the_results": {"notes": ["With 2% less and more volume (steps of 0.02 in ln V), and the shape and atoms relaxed, the pressure changes by +0.73 and −0.59 GPa, which is a bulk modulus of 32.9 GPa. Each 1% of volume changes a by 0.24% and c by 0.52%.", "The r²SCAN+rVV10 gap changes by −61 meV when squeezed and by +77 meV when stretched. Those make no single slope. The squeezed side alone gives a dE/d ln V of 3.06 eV and the stretched side 3.85, and neither counts as a result.", "The least direct gap changes by −61 meV when squeezed and by +77 meV when stretched. Those make no single slope. The squeezed side alone gives a dE/d ln V of 3.06 eV and the stretched side 3.85, and neither counts as a result.", "Spin–orbit coupling more than halves the gap in r²SCAN+rVV10, so these values, which leave it out, may be far off."]}, "run_times": {"this_property": ["r²SCAN+rVV10 relaxation in a fixed cell, 7 runs (11 atoms, 169 k-points): from 12 s (3 steps) to 23 s (5 steps) on 16 vCPUs (AMD EPYC), summing to 2.1 min.", "r²SCAN+rVV10 single point with band energies, 3 runs (11 atoms, 25 k-points): from 12 s (bands at 15 k-points) to 12 s (bands at 16 k-points) on 4 vCPUs (AMD EPYC), summing to 36 s.", "Together these used 37 vCPU-minutes."]}}